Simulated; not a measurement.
{"formula": "RbSrMoF6", "space_group": "Imma", "property": "relaxed structure and formation energy", "method": {"name": "r²SCAN+U (U = 2.7 eV on Mo)", "program": "dft", "known_error": "On oxides and halides with a U in our tests, it missed measured formation enthalpies by 0.03 eV per atom and volumes by 1% on average. Its competing phases and elements may have used any of our builds. Put on one zero, their energies agreed within 0.13 meV per atom in nine of ten, but about one magnetic run in fifty ended in another state."}, "notes": ["The hull is built from a list of measured and predicted phases of these elements, in the same method. Most of those were relaxed by a learned potential and then loosely by DFT, which in a few left the potential's cell as it was.", "The energies of the metals with a U, and of O₂, F₂ and Cl₂, each have a shift that is fitted to measured formation enthalpies.", "In our tests on fluorides of Cr and Co, the method favoured the metal's higher valence by about 0.2 eV per metal atom, which bears on the energy above the hull.", "A label such as F1 counts that element's sites, in the structure's order.", "The formation energy is relative to bcc Rb, fcc Sr (ferromagnetic in r²SCAN, unlike the real metal; the moments lower that metal by about 8 meV per Sr atom), Mo's fitted energy and F₂'s fitted energy.", "Our list of phases has no other structure of this formula, so none was compared.", "The gap in r²SCAN+U may be too narrow, but a U on Mo or W can also open a gap in a crystal that is really a metal.", "r²SCAN+U can choose the wrong magnetic order, or give one to a crystal that really has none."], "caution": "Some of these results are doubtful; see the notes after them.", "structure": {"cell": {"a": 7.578, "b": 7.967, "c": 10.671}, "sites": [["Rb", "4e", 0, 0.25, 0.5982], ["Sr", "4a", 0, 0, 0], ["Mo", "4c", 0.25, 0.25, 0.25], ["F", "4e", 0, 0.25, 0.1675], ["F", "4e", 0, 0.25, 0.8803], ["F", "16j", 0.2159, 0.0692, 0.3833]], "relaxed_in": "r²SCAN+U (U = 2.7 eV on Mo)", "before_relaxation": {"source": "a calculated one from the Alexandria database", "space_group": "Imma", "cell": {"a": 7.798, "b": 8.051, "c": 10.918}, "sites": [["Rb", "4e", 0, 0.25, 0.6047], ["Sr", "4a", 0, 0, 0], ["Mo", "4c", 0.25, 0.25, 0.25], ["F", "4e", 0, 0.25, 0.173], ["F", "4e", 0, 0.25, 0.8828], ["F", "16j", 0.2204, 0.0669, 0.3829]]}}, "values": {"formation_energy_eV_per_atom": -3.318, "energy_above_hull_meV_per_atom": 45, "band_gap_eV": 3.77, "gap_is_direct": true, "least_direct_gap_eV": 3.77, "density_g_per_cm3": 3.95, "volume_Å3_per_atom": 17.9, "magnetic_order": "ferromagnetic", "kind_of_order_is_decided_in_this_method": false, "net_moment_μB_per_formula_unit": 3.0, "dimensions_of_bonding": 3, "is_polar": false, "nearest_neighbours_Å": {"Mo–F": 2.04, "Sr–F": 2.37, "Rb–F": 3.01}, "neighbours": {"Rb": "9 F (1 at 3.01, 4 at 3.03 and 4 at 3.16 Å) [2 more F at 3.80 Å]", "Sr": "8 F (2 at 2.37, 4 at 2.55 and 2 at 2.68 Å)", "Mo": "6 F (4 at 2.04 and 2 at 2.09 Å) [MoF₆ octahedron, angles 80 to 100°]", "F1": "2 Mo at 2.09 Å (130° apart) and 2 Sr at 2.68 Å", "F2": "2 Sr at 2.37 Å (115° apart) and 1 Rb at 3.01 Å", "F3": "1 Mo at 2.04 Å, 1 Sr at 2.55 Å and 2 Rb at 3.03 and 3.16 Å"}, "shortest_distances_of_other_pairs_Å": {"Mo–Mo": 3.79, "Sr–Mo": 3.83, "Sr–Sr": 3.98}, "lowest_mixture_of_other_formulas": [{"formula": "Rb2MoF5", "space_group": "Pnma", "share_of_atoms": 0.444, "formation_energy_eV_per_atom": -2.977, "structure_is_from": "Alexandria"}, {"formula": "SrF2", "space_group": "Fm-3m", "share_of_atoms": 0.333, "formation_energy_eV_per_atom": -4.254, "structure_is_from": "the Materials Project"}, {"formula": "MoF3", "space_group": "R-3c", "share_of_atoms": 0.222, "formation_energy_eV_per_atom": -2.795, "structure_is_from": "the Materials Project"}], "energy_above_that_mixture_meV_per_atom": 45}, "notes_on_the_results": {"notes": ["DFT reaches this structure both by itself and after a learned potential has taken the relaxation's first steps. No distortion of lower symmetry was looked for, except any that an order of spins or orbitals brings, so the crystal may be unstable against one.", "Through its 8 F, Sr shares edges with 2 Sr and 4 Mo. Through its 6 F, Mo shares edges with 4 Sr, and corners with 2 Mo (Mo–F–Mo 130°). That count leaves out Rb.", "The magnetic order is undecided, since the lowest states are too close to rank with confidence.", "The gap depends on the order: in r²SCAN+U and on the same k-points, another state, with opposed spins and no net moment, has a gap that is 0.08 eV wider.", "Occupations of the d shells' natural orbitals, out of 1 for each spin, with U = 2.7 eV on Mo: Mo, majority 0.99, 0.98 × 2, 0.25, 0.21 and minority 0.22, 0.19, 0.11, 0.08 × 2.", "The band gap is direct, at Γ. Both edges of the gap belong to the majority spin. The valence bands are as high at the zone-boundary point k = (0.5, 0, 0.5), to within 0.01 eV. Here k is in the reciprocal axes of the conventional cell."]}, "run_times": {"relaxation_and_ground_state": ["The learned potential PET-MAD, first guess at the structure, which DFT may not use (18 atoms): 11 s on 4 vCPUs (Intel Xeon).", "r²SCAN+U single point, 8 runs (18 atoms): from 11 s (3×3×3 k-mesh, light settings) to 31 s (4×4×4 k-mesh, spin-polarised, light settings) on 4 vCPUs (Intel Xeon), summing to 3.0 min.", "r²SCAN+U single point, 8 runs (spin-polarised): from 17 s (36 atoms, 24 k-points, light settings) to 31 s (18 atoms, 128 k-points) on 16 vCPUs (Intel Xeon), summing to 3.1 min.", "r²SCAN+U relaxation, 3 runs (18 atoms, spin-polarised): from 11 s (16 k-points, 5 steps) to 17 s (45 k-points, 7 steps) on 16 vCPUs (Intel Xeon), summing to 41 s.", "r²SCAN+U single point with band energies, 2 runs (18 atoms, 128 k-points, spin-polarised): 36 s (bands at 33 k-points) and 42 s (bands at 54 k-points) on 16 vCPUs (Intel Xeon).", "Together these used 94 vCPU-minutes."]}}